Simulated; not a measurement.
{"formula": "CeZnPO", "space_group": "R-3m", "property": "phonon spectrum", "method": {"name": "harmonic phonons by finite displacements in r²SCAN", "program": "The DFT code for the forces and phonopy 4.13 for the interpolation, with our own scripts for the force constants and sums", "known_error": "Our tests against measurement had no spectrum whose electrons changed their state."}, "notes": ["Wavevectors q are in the reciprocal axes of the conventional cell.", "The remaining notes are on the crystal's structure and ground state.", "r²SCAN leaves the 4f electron of trivalent Ce at the Fermi level, which can make an insulator a metal. A partly filled 4f shell has several states in r²SCAN, and a calculation can end in one that is up to 0.1 eV per atom above the lowest.", "Beside the open 4f shell of trivalent Ce, Eu or Yb, the gap in r²SCAN usually opens at the 4f levels, and was 4 to 8 times too narrow in our tests on five oxides.", "r²SCAN can choose the wrong magnetic order, or give one to a crystal that really has none."], "caution": "Some of these results are doubtful; see the notes after them.", "structure": {"cell": {"a": 3.99, "c": 31.245}, "sites": [["Ce", "6c", 0, 0, 0.1185], ["Zn", "6c", 0, 0, 0.304], ["P", "6c", 0, 0, 0.3849], ["O", "6c", 0, 0, 0.1949]], "relaxed_in": "r²SCAN", "starting_structure": "a calculated one from the Materials Project"}, "values": {"has_imaginary_modes": null, "highest_frequency_cm-1": null, "mean_frequency_cm-1": null, "zero_point_energy_meV_per_atom": null, "vibrational_entropy_J_per_K_mol_atoms": null, "isochoric_heat_capacity_J_per_K_mol_atoms": null}, "ground_state": {"method": "r²SCAN", "program": "dft", "energy_above_hull_meV_per_atom": 0, "magnetic_order": "antiferromagnetic"}, "notes_on_the_results": {"notes": ["The spectrum isn't settled, since shifts of the atoms by about 0.003 Å changed the energy or the moments by more than harmonic forces allow.", "So the following numbers, which the forces give all the same, don't count as values. They may be far off, and show neither that the crystal is stable nor that it would distort. They were found by frozen waves at 4 distinct wavevectors, interpolated by phonopy from a superlattice that is at least 7 Å across. The lowest mode is 290i cm⁻¹ at q = (1/2, 0, 1/2).", "At Γ the optical modes are at 269i (×2), 47 (×2), 121 (×2), 124 (×2), 131, 133, 170, 204, 264 (×2), 278 (×2), 292 (×2), 312, 384 and 392 cm⁻¹. That is without the field of a longitudinal wave, with which the highest is 481 cm⁻¹. No mode elsewhere is higher.", "On the zone's boundary, where a wave doubles the cell, the lowest mode at each point is 290i cm⁻¹ at q = (1/2, 0, 1/2), 188i cm⁻¹ at q = (0, 1/2, 1) and 178i cm⁻¹ at q = (0, 0, 3/2).", "With every imaginary mode, which is 5.7% of all, taken as a real one of the same size, the sums over the zone give a mean frequency of 208 cm⁻¹, a zero-point energy of 38.6 meV per atom, and at 298 K an entropy of 29.8 and a heat capacity of 22.6 J/(K·mol of atoms)."]}, "run_times": {"this_property": ["r²SCAN single point, 13 runs (16 atoms, 256 k-points, spin-polarised): 54 s to 1.9 h each on 16 vCPUs, summing to 11 h.", "r²SCAN single point, 16 runs (32 atoms, 128 k-points, spin-polarised): 84 min to 4.9 h each on 32 vCPUs, summing to 45 h.", "r²SCAN single point, with its SCF unconverged, 38 runs (spin-polarised): from 13 min to 80 min (both of those: 16 atoms, 256 k-points) on 16 vCPUs, summing to 27 h.", "PBEsol+U single point, 5 runs (16 atoms, spin-polarised): from 13 s (25 k-points, light settings) to 46 s (169 k-points) on 4 vCPUs (AMD EPYC), summing to 1.9 min.", "PBEsol+U search for the lowest filling of the orbitals, 2 runs (16 atoms, 16 k-points, spin-polarised, light settings): 11 s to 4.5 min each on 4 vCPUs (AMD EPYC).", "PBEsol+U relaxation (16 atoms, 49 k-points, spin-polarised, 7 steps): 90 s on 4 vCPUs (AMD EPYC).", "PBEsol+U single point with band energies (16 atoms, 169 k-points, bands at 41 k-points, spin-polarised): 19 s on 16 vCPUs (AMD EPYC).", "PBEsol+U single point with band energies, 2 runs (16 atoms, 169 k-points, spin-polarised): 27 s (bands at 6 k-points) and 41 s (bands at 14 k-points) on 4 vCPUs (AMD EPYC).", "PBEsol+U DFPT permittivity and Born charges with their ground state (16 atoms, 100 k-points, 240-point k-mesh for the field's response in a reduced basis, spin-polarised): 6.1 min on 32 vCPUs (AMD EPYC).", "phonopy, phonon spectrum and thermal properties from given force constants (8 atoms): 3 s on 4 vCPUs (AMD EPYC).", "Together these used 2033 vCPU-hours."]}}